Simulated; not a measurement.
{"formula": "La2MgPt4Si3", "space_group": "P-4m2", "property": "phonon-limited electrical resistivity", "method": {"name": "An attempt at harmonic phonons and their coupling to the electrons by linear response in r²SCAN, without spin–orbit coupling", "program": "dft", "known_error": "In our tests, several metals that have been made had an imaginary phonon in PBEsol, and of the 48 that didn't, three had one in r²SCAN."}, "values": {"resistivity_300K_microohm_cm": null}, "structure": {"cell": {"a": 4.303, "c": 10.158}, "sites": [["La", "2g", 0, 0.5, 0.2522], ["Mg", "1a", 0, 0, 0], ["Pt", "1c", 0.5, 0.5, 0.5], ["Pt", "1d", 0, 0, 0.5], ["Pt", "2g", 0, 0.5, 0.8625], ["Si", "1b", 0.5, 0.5, 0], ["Si", "2g", 0, 0.5, 0.6242]], "relaxed_in": "r²SCAN", "starting_structure": "a calculated one from the Alexandria database"}, "ground_state": {"method": "r²SCAN", "program": "dft", "energy_above_hull_meV_per_atom": 14, "magnetic_order": "none"}, "notes_on_the_results": {"notes": ["No value is given. In r²SCAN it has an imaginary harmonic phonon, of 5.3i meV at q = (0.25, 0.25, 0.5) in the reciprocal axes of the cell that is given. The crystal may distort, or be held by its atoms' own motion, or the functional may be wrong. In that phonon, Pt has 77% of the atoms' mean square displacement and Si 22%. That displacement is 100% in the plane of a and b. Of the mean square motion between Pt and its nearest neighbours (Si and Mg), 15% is along the bonds and the rest across them. Spin–orbit coupling is left out, which may matter with Pt."]}, "run_times": {"this_property": ["r²SCAN single point, 2 runs (10 atoms): 14 s (64 k-points) and 38 s (486 k-points) on 4 vCPUs (Intel Xeon).", "r²SCAN relaxation (10 atoms, 196 k-points, 3 steps): 30 s on 4 vCPUs (Intel Xeon).", "r²SCAN DFPT electron–phonon coupling with its ground state, Boltzmann resistivity and Eliashberg equations, stopped early after an imaginary phonon (10 atoms, 216 k-points, 8-point q-mesh): 4.8 min on 60 vCPUs (Intel Xeon).", "Together these used 4.9 vCPU-hours."]}}